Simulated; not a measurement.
{"formula": "DyCu2Ge2", "space_group": "I4/mmm", "property": "plasma frequency and Fermi velocity", "method": {"name": "r²SCAN", "program": "Our DFT code and BoltzTraP2 26.3.1", "known_error": "In our tests on 28 metals, its plasma frequencies missed the measured ones by 13% in the median and were mostly too high, most of all in the magnets Fe and FeSn, at 1.7 and 2.6 times the measured."}, "notes": ["BoltzTraP2 interpolated the bands from 264 irreducible k-points. The sums over the Fermi surface are at 300 K, without spin–orbit coupling. The plasma frequency is Drude's, unscreened. All electrons are taken to have one mean free path λ, which isn't calculated. Correlations that make electrons heavier are left out.", "The remaining notes are on the crystal's structure and ground state.", "Dy is calculated as trivalent, with its 4f electrons held in the core, so their moment and levels are left out. Its PAW file is pslibrary's, regenerated with an added f projector that was set by agreement with VASP."], "values": {"plasma_frequency_eV": 4.78, "rms_fermi_velocity_1e5_m_per_s": 8.07, "resistivity_times_mean_free_path_1e-16_ohm_m2": 18.2, "lowest_plasma_frequency_eV": 4.44, "highest_plasma_frequency_eV": 4.94, "resistivity_times_mean_free_path_along_best_axis_1e-16_ohm_m2": 17.7, "resistivity_times_mean_free_path_along_worst_axis_1e-16_ohm_m2": 18.5}, "structure": {"cell": {"a": 4.023, "c": 10.241}, "sites": [["Dy", "2a", 0, 0, 0], ["Cu", "4d", 0, 0.5, 0.25], ["Ge", "4e", 0, 0, 0.3807]], "relaxed_in": "r²SCAN", "starting_structure": "a calculated one from the Materials Project"}, "ground_state": {"method": "r²SCAN", "program": "our DFT code", "energy_above_hull_meV_per_atom": 0, "magnetic_order_without_4f_moments": "none"}, "notes_on_the_results": {"notes": ["The plasma frequency is 4.94 eV in the ab plane and 4.44 along c, with a root mean square of 4.78. On their own k-mesh, these sums have 0.22 states per eV and atom at the Fermi level.", "The resistivity times λ is 18.5 × 10⁻¹⁶ Ω m² in the ab plane and 17.7 along c, with a harmonic mean of 18.2."]}, "run_times": {"this_property": ["Our DFT code, r²SCAN single point with band energies, 3 runs (5 atoms, 512 k-points): from 9 s (bands at 89 k-points) to 15 s (bands at 264 k-points) on 4 vCPUs (AMD EPYC), summing to 37 s.", "BoltzTraP2, band interpolation and Boltzmann transport, 2 runs (5 atoms, 2 bands): 8 s (89 irreducible k-points) and 8 s (264 irreducible k-points) on 4 vCPUs (AMD EPYC).", "Together these used 3.5 vCPU-minutes."]}}